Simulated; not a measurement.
{"material": "La5Ni2Al3", "space_group": "Cmcm (63)", "method": "Plane-wave PAW DFT in our DFT code, on a perfect, fully ordered crystal, which may really be disordered, or stable only at another pressure or temperature. The main method, r²SCAN, relaxed it at 0 K within its space group, and searched its primitive cell for a lower electronic or magnetic state. Its Fermi surface is in r²SCAN, PBEsol, LAK (the meta-GGA of Lebeda, Aschebrock and Kümmel), HSE06 and r²SCAN with spin–orbit coupling, all from that structure and any moments, with no further search. Spin–orbit coupling is left out unless it's named. The interpolated bands were cut into sheets at a row of energies, for a thermal mean at 295 K, and Chambers's formula was summed over the electrons' semiclassical orbits on them, without magnetic breakdown. Except in any section on phonons, the scattering isn't calculated. Every state is assumed to have either the same mean free path λ or the same relaxation time, whose size then cancels from the weak-field Hall coefficient. In r²SCAN, PBEsol, LAK, HSE06 and r²SCAN with spin–orbit coupling the sheets are the program's coarser ones, since the run with the usual ones failed. The Hall tensors for assumed scattering in r²SCAN, PBEsol, LAK, HSE06 and r²SCAN with spin–orbit coupling, at 295 K, and any bands' parts of them, come instead from further runs, in which our own code summed the weak-field limit of Chambers's formula over the sheets' triangles, with no orbits. Those sheets were cut at the usual accuracy.", "definitions": "The Hall tensor R is that of E = (R B) × J, and is negative for electrons. Its mean is a third of its trace. The Hall density is 1/|eR|, from that mean, and counts the carriers only for a single round pocket. ρλ is the resistivity times an equal path, and its mean is that of the mean conductivity. The Hall mobility is the size of the mean R over the mean resistivity, so in an anisotropic metal it mixes directions. It's left out where the anisotropy is extreme, or puts it above the mobility for every choice of axes. The ballistic conductance is per area of the named plane. x lies along a, y in the plane of a and b, and z at right angles to both.", "tests": "Our tests, as shares of a Hall tensor's largest component (or of 0.5e-10 m³/C, if that is more), for assumed scattering: in the main method, finer meshes and sheets moved about 4,000 metals' tensors at 0 K by a median 0.3%, about one in 100 by over 10%, and the worst by 56%. Our own sum over the triangles stands in for the orbits where the usual sheets failed, where ρλ differs over tenfold between directions, or where the tensors at 0 and 295 K lie very far apart. In PBEsol, VASP with BoltzTraP2 repeated 131 cells of up to 8 atoms within a median 2.5% for equal paths and 5% for equal times, though a tenth were over about 20% off, and the worst 73%. The finer settings moved the mean transverse magnetoresistance at 100 T nm by a median 0.3% of itself and up to 20%, where it's over 0.001%. HSE06's k-mesh is twice as coarse as the others', and neither it nor the phonons' meshes were tested.", "lab_check": "Our Hall coefficients missed their lab check, which was fixed beforehand for equal paths. In 15 nonmagnetic compounds at room temperature, two of them silicides and none an aluminide, the main method's differed from the measured ones by a median 59%, with one sign wrong, and 5 of 14 elements' signs were wrong too. For equal times the compounds' differed by 57%, with no sign wrong. With the phonons' own scattering they differed by 39%, with no sign wrong, in the 14 that gave a value. Most of the measurements are of films or were read off figures, and three doubtful ones were left out. Other studies of three of our worst misses, which we looked for only afterwards, differ from those used by up to tenfold and lie nearer to ours, so these figures may overstate our errors up to twofold.", "doubts": ["Some of these results are doubtful; see the notes after them."], "with_the_phonons'_scattering": "Its phonons weren't calculated, so its stability is unchecked too.", "Hall_coefficient_at_295_K_for_assumed_scattering_1e-10_m3_C": {"r²SCAN": {"equal_mean_free_paths": {"field along a": 4.44, "field along b": 0.287, "field along c": 4.39, "mean": 3.04}, "equal_relaxation_times": {"field along a": 1.49, "field along b": -4.18, "field along c": 0.723, "mean": -0.655}}, "PBEsol": {"equal_mean_free_paths": {"field along a": 1.21, "field along b": -0.526, "field along c": 3.31, "mean": 1.33}, "equal_relaxation_times": {"field along a": 0.424, "field along b": -5.37, "field along c": -1.81, "mean": -2.25}}, "LAK": {"equal_mean_free_paths": {"field along a": 6.14, "field along b": -1.4, "field along c": 3.88, "mean": 2.87}, "equal_relaxation_times": {"field along a": 2.2, "field along b": -4.41, "field along c": 0.998, "mean": -0.405}}, "HSE06": {"equal_mean_free_paths": {"field along a": 3.25, "field along b": -2.4, "field along c": 7.33, "mean": 2.72}, "equal_relaxation_times": {"field along a": 0.091, "field along b": -9.16, "field along c": 3.7, "mean": -1.79}}, "r²SCAN with spin–orbit coupling": {"equal_mean_free_paths": {"field along a": 4.71, "field along b": -1.91, "field along c": 4.13, "mean": 2.31}, "equal_relaxation_times": {"field along a": 1.39, "field along b": -6.59, "field along c": -0.342, "mean": -1.85}}}, "its_mean_for_equal_paths": {"sign": "All 5 methods with a value have it positive, though they share that assumption.", "range_across_methods_1e-10_m3_C": 1.71, "as_percent_of_their_mean_size": 70.0, "equal_times_give_the_opposite_sign_in": ["r²SCAN", "PBEsol", "LAK", "HSE06", "r²SCAN with spin–orbit coupling"]}, "by_band_in_r²SCAN_for_equal_paths": {"about": "The bands near the Fermi level, upwards in energy, but for those with next to no part. Two that a screw axis sticks together on a face of the zone count as one.", "bands": [{"percent_of_the_conductivity": 0.4, "part_of_the_mean_Hall_coefficient_1e-10_m3_C": 0.257}, {"percent_of_the_conductivity": 55.2, "part_of_the_mean_Hall_coefficient_1e-10_m3_C": 9.76}, {"percent_of_the_conductivity": 44.2, "part_of_the_mean_Hall_coefficient_1e-10_m3_C": -6.77}, {"percent_of_the_conductivity": 0.3, "part_of_the_mean_Hall_coefficient_1e-10_m3_C": -0.205}]}, "magnetoresistance": {"about": "The rise of the resistivity in a field, in % and to no finer than 0.001, for equal paths. It depends only on the field times the path. A mean is over fields and currents along x, y and z. These values have no lab check.", "transverse_mean": {"r²SCAN": {"100 T nm": 4.3, "1000 T nm": 81.0}, "PBEsol": {"100 T nm": 4.9, "1000 T nm": 86.0}, "LAK": {"100 T nm": 4.0, "1000 T nm": 76.0}, "HSE06": {"100 T nm": 3.9, "1000 T nm": 84.0}, "r²SCAN with spin–orbit coupling": {"100 T nm": 4.1, "1000 T nm": 81.0}}, "longitudinal_mean": {"r²SCAN": {"100 T nm": 2.2, "1000 T nm": 34.0}, "PBEsol": {"100 T nm": 2.4, "1000 T nm": 34.0}, "LAK": {"100 T nm": 2.0, "1000 T nm": 29.0}, "HSE06": {"100 T nm": 1.9, "1000 T nm": 30.0}, "r²SCAN with spin–orbit coupling": {"100 T nm": 1.8, "1000 T nm": 31.0}}, "in_r²SCAN_at_100_T_nm": {"field along x": {"current along x": 1.9, "current along y": 5.0, "current along z": 3.1}, "field along y": {"current along x": 4.5, "current along y": 3.1, "current along z": 3.8}, "field along z": {"current along x": 3.6, "current along y": 5.5, "current along z": 1.6}}}, "Fermi_surface": {"r²SCAN": {"rho_lambda_1e-16_ohm_m2": {"along a": 29.0, "along b": 35.0, "along c": 23.3, "mean": 28.3}, "mean_speed_1e5_m_s": 2.2, "ballistic_conductance_1e15_S_m2": {"(001)": 0.297, "(100)": 0.254, "(010)": 0.232, "(110)": 0.24, "(101)": 0.289, "(011)": 0.252, "(111)": 0.256}}, "PBEsol": {"rho_lambda_1e-16_ohm_m2": {"along a": 28.9, "along b": 32.6, "along c": 24.1, "mean": 28.1}, "mean_speed_1e5_m_s": 2.11, "ballistic_conductance_1e15_S_m2": {"(001)": 0.289, "(100)": 0.257, "(010)": 0.242, "(110)": 0.247, "(101)": 0.284, "(011)": 0.259, "(111)": 0.261}}, "LAK": {"rho_lambda_1e-16_ohm_m2": {"along a": 29.9, "along b": 34.7, "along c": 23.7, "mean": 28.7}, "mean_speed_1e5_m_s": 2.18, "ballistic_conductance_1e15_S_m2": {"(001)": 0.291, "(100)": 0.244, "(010)": 0.232, "(110)": 0.239, "(101)": 0.286, "(011)": 0.249, "(111)": 0.253}}, "HSE06": {"rho_lambda_1e-16_ohm_m2": {"along a": 29.5, "along b": 35.4, "along c": 24.1, "mean": 29.0}, "mean_speed_1e5_m_s": 2.53, "ballistic_conductance_1e15_S_m2": {"(001)": 0.287, "(100)": 0.245, "(010)": 0.229, "(110)": 0.237, "(101)": 0.283, "(011)": 0.245, "(111)": 0.251}}, "r²SCAN with spin–orbit coupling": {"rho_lambda_1e-16_ohm_m2": {"along a": 29.7, "along b": 36.0, "along c": 24.6, "mean": 29.4}, "mean_speed_1e5_m_s": 2.13, "ballistic_conductance_1e15_S_m2": {"(001)": 0.281, "(100)": 0.246, "(010)": 0.224, "(110)": 0.232, "(101)": 0.276, "(011)": 0.243, "(111)": 0.247}}}, "at_0_K": {"Hall_coefficient_1e-10_m3_C": {"r²SCAN": {"equal_mean_free_paths": {"field along a": 7.39, "field along b": 1.35, "field along c": 4.86, "mean": 4.54}, "equal_relaxation_times": {"field along a": 1.82, "field along b": -3.78, "field along c": 0.635, "mean": -0.443}}}, "largest_change_of_a_component_with_finer_meshes_and_sheets_in_r²SCAN": {"equal_mean_free_paths": {"1e-10_m3_C": 0.041, "percent_of_the_largest_component": 0.6}, "equal_relaxation_times": {"1e-10_m3_C": 0.009, "percent_of_the_largest_component": 0.2}}}, "copper_calculated_likewise": {"Hall_coefficient_at_295_K_1e-10_m3_C": {"with_the_phonons'_scattering": {"r²SCAN": -0.399, "PBEsol": -0.389, "RPBE": -0.477}, "equal_mean_free_paths": {"r²SCAN": -0.357, "PBEsol": -0.358, "LAK": -0.35, "HSE06": -0.375}, "equal_relaxation_times": {"r²SCAN": -0.452, "PBEsol": -0.453, "LAK": -0.444, "HSE06": -0.472}}, "transverse_magnetoresistance_at_100_T_nm_percent": {"r²SCAN": 0.027, "PBEsol": 0.027, "LAK": 0.027, "HSE06": 0.028}}, "structure_in_r²SCAN": {"conventional_cell": {"lengths_A": [14.2839, 6.8904, 10.4402], "angles_deg": [90.0, 90.0, 90.0]}, "primitive_vectors_A": [[7.1419, -3.4452, 0.0], [7.1419, 3.4452, 0.0], [0.0, 0.0, 10.4402]], "fractional_sites": [["La", 0.8941, 0.1059, 0.25], ["La", 0.1059, 0.8941, 0.75], ["La", 0.3752, 0.3752, 0.0], ["La", 0.6248, 0.6248, 0.5], ["La", 0.6248, 0.6248, 0.0], ["La", 0.3752, 0.3752, 0.5], ["La", 0.4614, 0.9722, 0.25], ["La", 0.5386, 0.0278, 0.75], ["La", 0.0278, 0.5386, 0.25], ["La", 0.9722, 0.4614, 0.75], ["Ni", 0.83, 0.17, 0.5606], ["Ni", 0.17, 0.83, 0.0606], ["Ni", 0.83, 0.17, 0.9394], ["Ni", 0.17, 0.83, 0.4394], ["Al", 0.3792, 0.6208, 0.25], ["Al", 0.6208, 0.3792, 0.75], ["Al", 0.1459, 0.1459, 0.0], ["Al", 0.8541, 0.8541, 0.5], ["Al", 0.8541, 0.8541, 0.0], ["Al", 0.1459, 0.1459, 0.5]]}, "notes_on_the_results": {"doubts": ["In HSE06 the program warned of a possible lower state, with a gap or unpaired spins, though true metals can get that warning too. None was searched for.", "The mean Hall coefficient's sign depends on the scattering: r²SCAN's for equal paths is the opposite of that for equal times, and so may be wrong.", "In r²SCAN its bands' parts of the mean Hall coefficient for equal paths nearly cancel, so unequal scattering could change even its sign.", "In PBEsol the Hall tensor's terms change sharply with energy, which our row of energies may not resolve, so at 295 K it may be 10% off or more."]}, "run_times": ["r²SCAN relaxation of the crystal, with a search for lower electronic states, in our DFT code (20 atoms): 494 s on 32 vCPUs (Intel Xeon).", "r²SCAN Fermi sheets at 295 K, with their orbits in a magnetic field, in our DFT code, in which at least one calculation stopped for want of memory: 373 s on 16 vCPUs (AMD EPYC).", "r²SCAN Fermi sheets at 295 K, with their orbits in a magnetic field, in our DFT code (20 atoms): 193 s on 16 vCPUs (AMD EPYC).", "r²SCAN Fermi sheets at 0 K, with their orbits in a magnetic field, in our DFT code, 2 runs (20 atoms): 156 to 233 s each on 16 vCPUs (Intel Xeon).", "PBEsol Fermi sheets at 295 K, with their orbits in a magnetic field, in our DFT code, in which at least one calculation stopped for want of memory: 457 s on 16 vCPUs (AMD EPYC).", "PBEsol Fermi sheets at 295 K, with their orbits in a magnetic field, in our DFT code (20 atoms): 577 s on 16 vCPUs (Intel Xeon).", "LAK Fermi sheets at 295 K, with their orbits in a magnetic field, in our DFT code, in which at least one calculation stopped for want of memory: 813 s on 16 vCPUs (Intel Xeon).", "LAK Fermi sheets at 295 K, with their orbits in a magnetic field, in our DFT code (20 atoms): 361 s on 16 vCPUs (Intel Xeon).", "HSE06 Fermi sheets at 295 K, with their orbits in a magnetic field, in our DFT code, in which at least one calculation stopped for want of memory: 819 s on 16 vCPUs (AMD EPYC).", "HSE06 Fermi sheets at 295 K, with their orbits in a magnetic field, in our DFT code (20 atoms): 153 s on 16 vCPUs (AMD EPYC).", "r²SCAN with spin–orbit coupling Fermi sheets at 295 K, with their orbits in a magnetic field, in our DFT code, in which at least one calculation stopped for want of memory: 3,060 s on 16 vCPUs (Intel Xeon).", "r²SCAN with spin–orbit coupling Fermi sheets at 295 K, with their orbits in a magnetic field, in our DFT code (20 atoms): 890 s on 16 vCPUs (Intel Xeon).", "r²SCAN Fermi sheets at 295 K, for the sum over their triangles, in our DFT code (20 atoms): 961 s on 16 vCPUs (AMD EPYC).", "PBEsol Fermi sheets at 295 K, for the sum over their triangles, in our DFT code (20 atoms): 1,564 s on 16 vCPUs (Intel Xeon).", "LAK Fermi sheets at 295 K, for the sum over their triangles, in our DFT code (20 atoms): 1,110 s on 16 vCPUs (AMD EPYC).", "HSE06 Fermi sheets at 295 K, for the sum over their triangles, in our DFT code (20 atoms): 2,261 s on 16 vCPUs (Intel Xeon).", "r²SCAN with spin–orbit coupling Fermi sheets at 295 K, for the sum over their triangles, in our DFT code, in which at least one calculation stopped for want of memory: 248 s on 16 vCPUs (AMD EPYC).", "r²SCAN with spin–orbit coupling Fermi sheets at 295 K, for the sum over their triangles, in our DFT code (20 atoms): 2,821 s on 32 vCPUs (Intel Xeon)."]}